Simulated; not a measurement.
{"formula": "CsTmZnTe3", "space_group": "Cmcm", "property": "relaxed structure and ground state", "method": {"name": "optB86b-vdW", "program": "VASP 6.6.1", "in_general": "The crystal is relaxed with density functional theory in VASP, a plane-wave PAW code, using optB86b-vdW, a nonlocal van der Waals functional, with spin. DFT starts from a learned potential's guess (PET-MAD or PET-OMat) where that lies near the starting structure, and from the starting structure too where the guess goes far. A few collinear magnetic orders are tried wherever a moment survives, and the relaxation keeps the starting symmetry unless such an order lowers it. All this is at 0 K, for perfectly ordered crystals, without zero-point energy, spin–orbit coupling or a Hubbard U. VASP gives the energies, forces and stresses, and our own optimiser moves the atoms and the cell, with the stress corrected for the finite cutoff.", "caveats": ["Holding 4f in the core can leave false steps in formation energy against La and Lu, which keep it in the valence. We haven't measured them in optB86b-vdW. A frozen 4f shell overstates the lanthanides' contraction. In our r²SCAN tests against measured cells, insulators' volumes were typically 2% too large with Pr or Nd and 1 to 2% too small with Dy to Tm, against 0.5% too large with Y, La or Lu.", "Spin–orbit coupling, which is left out, may narrow this gap. In our tests on 257 tellurides, pooled over methods from PBE and r²SCAN to hybrids and G₀W₀, it took 0.2 eV off the gap in the median, and up to 0.6.", "Our PAW files hold the 4f electrons of Tm in the core, as those of a trivalent ion, so its 4f moments and levels are left out unless a method treats that shell by name."]}, "notes": ["Tm is calculated as trivalent, with its 4f electrons held in the core, so their moment and levels are left out.", "Holding 4f in the core can leave false steps in formation energy against La and Lu, which keep it in the valence. We haven't measured them in optB86b-vdW. A frozen 4f shell overstates the lanthanides' contraction. In our r²SCAN tests against measured cells, insulators' volumes were typically 2% too large with Pr or Nd and 1 to 2% too small with Dy to Tm, against 0.5% too large with Y, La or Lu."], "structure": {"cell": {"a": 4.354, "b": 16.678, "c": 11.501}, "sites": [["Cs", "4c", 0, 0.2535, 0.25], ["Tm", "4a", 0, 0, 0], ["Zn", "4c", 0, 0.5403, 0.25], ["Te", "4c", 0, 0.9402, 0.25], ["Te", "8f", 0, 0.377, 0.5533]], "relaxed_in": "optB86b-vdW", "starting_structure": "a measured one from the Crystallography Open Database", "before_relaxation": {"space_group": "Cmcm", "cell": {"a": 4.347, "b": 16.712, "c": 11.516}, "sites": [["Cs", "4c", 0, 0.2551, 0.25], ["Tm", "4a", 0, 0, 0], ["Zn", "4c", 0, 0.5396, 0.25], ["Te", "4c", 0, 0.9411, 0.25], ["Te", "8f", 0, 0.3784, 0.5545]]}}, "values": {"volume_Å3_per_atom": 34.8, "density_g_per_cm3": 5.96, "formation_energy_eV_per_atom": -1.103, "band_gap_eV": 1.32, "least_direct_gap_eV": 1.32, "magnetic_order_without_4f_moments": "none"}, "measured": ["Measured at 153 K: a = 4.347 Å, b = 16.712 Å and c = 11.516 Å (Yao et al., Inorganic Chemistry, 2004; COD 4312037). The relaxed volume is 0.2% smaller. In the measured cell, the relaxed fractional coordinates put every atom within 0.03 Å of its measured place."], "notes_on_the_results": {"notes": ["Relaxed CsTmZnTe₃: space group Cmcm, 12 atoms in the primitive cell, 34.80 Å³ per atom, 5.96 g/cm³", "Neighbours: Cs has 8 Te (2 at 3.80, 4 at 3.82 and 2 at 4.05 Å). Tm has 6 Te (2 at 3.04 and 4 at 3.05 Å) [TmTe₆ octahedron]. Zn has 4 Te (2 at 2.65 and 2 at 2.74 Å) [ZnTe₄ tetrahedron, angles 105 to 117°]. Te1 has 2 Zn at 2.74 Å (105° apart), 2 Tm at 3.04 Å and 2 Cs at 3.80 Å. Te2 has 1 Zn at 2.65 Å, 2 Tm at 3.05 Å and 3 Cs (2 at 3.82 and 1 at 4.05 Å). The shortest Tm–Zn distance is 3.67 Å.", "Formation energy: −1.103 eV per atom, from bcc Cs (space group Im-3m), hcp Tm (space group P6_3/mmc), hcp Zn (space group P6_3/mmc) and trigonal Te (space group P3_121).", "Magnetism: no moments survive from a start with parallel spins. Tm's 4f moment is left out, since its 4f electrons are held in the core.", "Band gap (optB86b-vdW): 1.32 eV, direct, at Γ. Spin–orbit coupling, which is left out, may narrow this gap. In our tests on 257 tellurides, pooled over methods from PBE and r²SCAN to hybrids and G₀W₀, it took 0.2 eV off the gap in the median, and up to 0.6."]}, "run_times": {"this_calculation": ["VASP, optB86b-vdW single point, 2 runs (12 atoms): 77 s (20 k-points, spin-polarised, light settings) and 99 s (81 k-points) on 16 vCPUs (Intel Xeon).", "The learned potential PET-OMat, finite-difference Hessian to precondition DFT's relaxation (12 atoms): 11 s on 4 vCPUs (AMD EPYC).", "VASP, optB86b-vdW relaxation (12 atoms, 20 k-points, 4 steps): 3.4 min on 16 vCPUs (Intel Xeon).", "VASP, optB86b-vdW single point with band energies (12 atoms, 24 k-points, bands at 57 k-points): 2.7 min on 16 vCPUs (Intel Xeon).", "Together these used 2.4 vCPU-hours."]}}